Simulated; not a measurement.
{"formula": "BaMo(AsO4)2", "space_group": "P-3", "property": "band gap and magnetic moments under pressure", "method": {"name": "r²SCAN+U (U = 2.7 eV on Mo), from cells of slightly less and more volume with the shape and atoms relaxed, at 0 K", "program": "dft", "known_error": "In our tests of r²SCAN on nine mostly stiff crystals without moments, the gap's dE/d ln V was on average 1.0 eV from the measured one and its dE/dP 7 meV per GPa, though a soft crystal's error per GPa can be many times that, and those tests say nothing of a magnet's slopes."}, "notes": ["The remaining notes are on the crystal's structure and ground state.", "The gap in r²SCAN+U may be too narrow, but a U on Mo or W can also open a gap in a crystal that is really a metal.", "r²SCAN+U can choose the wrong magnetic order, or give one to a crystal that really has none."], "caution": "Some of these results are doubtful; see the notes after them.", "structure": {"cell": {"a": 5.048, "c": 7.921}, "sites": [["Ba", "1a", 0, 0, 0], ["Mo", "1b", 0, 0, 0.5], ["As", "2d", "1/3", "2/3", 0.2746], ["O", "2d", "1/3", "2/3", 0.0649], ["O", "6g", 0.034, 0.3289, 0.3407]], "relaxed_in": "r²SCAN+U (U = 2.7 eV on Mo)", "starting_structure": "a calculated one from the Alexandria database"}, "values": {"gap_slope_with_pressure_meV_per_GPa": 24.7, "gap_slope_with_log_volume_eV": -1.18, "least_direct_gap_slope_with_log_volume_eV": -0.61, "log_moment_slope_with_log_volume": 0.03, "hydrostatic_bulk_modulus_GPa": 47.9}, "ground_state": {"method": "r²SCAN+U", "program": "dft", "energy_above_hull_meV_per_atom": 16, "band_gap_eV": 1.9, "magnetic_order": "antiferromagnetic"}, "notes_on_the_results": {"notes": ["With 2% less and more volume (steps of 0.02 in ln V), and the shape and atoms relaxed, in the same magnetic order, the pressure changes by +1.00 and −0.91 GPa, which is a bulk modulus of 47.9 GPa. Each 1% of volume changes a by 0.28% and c by 0.44%.", "The r²SCAN+U gap changes by +23 meV when squeezed and by −24 meV when stretched, so dE/d ln V is −1.18 eV and dE/dP is 24.7 meV per GPa.", "The least direct gap changes by +11 meV when squeezed and by −13 meV when stretched, so its dE/d ln V is −0.61 eV and its dE/dP is 12.7 meV per GPa.", "The integral of the spin density's size, which is 0.17 μB per atom, changes by −0.06% when squeezed and by +0.05% when stretched, so d ln m/d ln V is 0.03.", "A slope of under 1 eV in the volume is within the method's error, so even its sign is unsure."]}, "run_times": {"this_property": ["r²SCAN+U relaxation in a fixed cell, 9 runs (24 atoms, 120 k-points, spin-polarised): from 43 s (2 steps) to 1.9 min (6 steps) on 16 vCPUs (AMD EPYC), summing to 11 min.", "r²SCAN+U single point with band energies, 3 runs (24 atoms, 120 k-points, spin-polarised): from 40 s (bands at 83 k-points) to 46 s (bands at 91 k-points) on 16 vCPUs (AMD EPYC), summing to 2.1 min.", "Together these used 3.6 vCPU-hours."]}}